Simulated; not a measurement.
{"formula": "Mn3Al4Si2", "space_group": "C2", "property": "magnetic ground state among collinear orders", "method": {"name": "r²SCAN", "program": "dft", "known_error": "On metals of V to Ni other than oxides and halides in our tests, it told rightly whether a magnet has a net moment or is an antiferromagnet in 82 of 96, made strong magnets' net moments 14% too large on average, and gave moments to 13 of 22 that have no magnetic order. Its competing phases and elements may have used one too. Put on one zero, their energies agreed within 0.13 meV per atom in nine of ten, but about one magnetic run in fifty ended in another state."}, "notes": ["The moments are spins alone, and a site's is that within a sphere whose radius is about 0.4 of its atom's shortest bond.", "A label such as Mn1 counts that element's sites, in the structure's order.", "Moments that are too large can reverse the polarisation's sign, as they do in iron.", "In our tests r²SCAN made most magnetic metals' net moments too large, a few by over half. A weak moment can be several times too large, and even a large one may not be real."], "caution": "Some of these results are doubtful; see the notes after them.", "structure": {"cell": {"a": 4.604, "b": 7.889, "c": 13.029, "beta": 99.93}, "sites": [["Mn", "2a", 0, 0, 0], ["Mn", "2b", 0, 0.2445, 0.5], ["Mn", "4c", 0.1674, 0.747, 0.8336], ["Mn", "4c", 0.1726, 0.4952, 0.3394], ["Al", "2a", 0, 0.3313, 0], ["Al", "2a", 0, 0.6661, 0], ["Al", "4c", 0.1655, 0.4146, 0.83], ["Al", "4c", 0.1647, 0.1646, 0.3322], ["Al", "4c", 0.1645, 0.8226, 0.3365], ["Si", "2b", 0, 0.5731, 0.5], ["Si", "2b", 0, 0.9214, 0.5], ["Si", "4c", 0.1712, 0.07, 0.8315]], "relaxed_in": "r²SCAN", "starting_structure": "a calculated one from the Materials Project"}, "values": {"magnetic_order": "ferrimagnetic", "kind_of_order_is_decided_in_this_method": true, "net_moment_μB_per_formula_unit": 0.69, "magnetisation_T": 0.069, "site_moments_μB": {"Mn1": 2.67, "Mn2": -2.0, "Mn3": -1.73, "Mn4": 2.05}, "spin_polarisation_at_fermi_level_percent": -32, "list_of_orders": [{"order": "the ground state's order (spins opposed in all of the Mn2–Mn4 pairs at 3.08 Å, all of the Mn1–Mn3 pairs at 3.11 Å and all of the Mn3–Mn4 pairs at 3.17 Å)", "energy_meV_per_magnetic_atom": -168}, {"order": "spins opposed in half of the Mn2–Mn4 pairs at 3.08 Å, all of the Mn1–Mn3 pairs at 3.11 Å and none of the Mn3–Mn4 pairs at 3.17 Å", "energy_meV_per_magnetic_atom": -115}, {"order": "spins opposed in half of the Mn2–Mn4 pairs at 3.08 Å, all of the Mn1–Mn3 pairs at 3.11 Å and all of the Mn3–Mn4 pairs at 3.17 Å", "energy_meV_per_magnetic_atom": -93}, {"order": "parallel spins", "energy_meV_per_magnetic_atom": 0}]}, "ground_state": {"method": "r²SCAN", "program": "dft", "energy_above_hull_meV_per_atom": 95}, "notes_on_the_results": {"notes": ["By their coarse meshes of k-points, the list's energies can be several meV off.", "The polarisation is averaged over about 0.1 eV, and is negative since it favours the minority spin.", "Spins are opposed in all of the Mn2–Mn4 pairs at 3.08 Å and in all of the Mn1–Mn3 pairs at 3.11 Å.", "This is the lowest state found from 46 collinear starts. The list's distances and energies, per Mn, are from rougher runs with fewer k-points, on one structure close to the final one. With the two compared states relaxed and with the full k-points, this state lies 103 meV per Mn below the state that parallel spins led to. Some spins of a parallel start turned over by themselves, so there is no relaxed parallel state to compare with. The list leaves out further states, from −84 up.", "It isn't a half-metal: the majority spin has a gap of 0.47 eV, but the Fermi level lies 0.21 eV below it."]}}